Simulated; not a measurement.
{"formula": "LaMg3Bi3", "space_group": "R-3", "property": "point defect", "of": {"defect": "La on Mg's site"}, "method": {"name": "DD-RSH-CAM supercell at one k-point, with the atoms held where r²SCAN+rVV10 left them after a search in PBEsol, and corrected for its size", "program": "VASP 6.6.1, with our DFT code for the band gap and the permittivities, our DFT code for the step to the valence-band top, our DFT code for the search for higher spins, and pydefect 0.10.1 for the correction", "known_error": "This sort of defect wasn't checked systematically, but donors' levels deeper than 0.1 eV were 0.4 eV from measured ones on average, and anion vacancies' 0.2 eV. Any check of this hybrid's levels against measurement, here or in the notes, used r²SCAN's step from the supercell's highest filled level to the valence-band top. None was repeated with the hybrid's own step, which is used here. That step is calculated in our DFT code, and is taken to be the same in VASP."}, "notes": ["Charges from +1 to −1 were calculated, in a supercell of 56 atoms whose images lie 12.2 Å apart. There, at one mean-value k-point, away from Γ, VASP relaxed ten defect structures with PBEsol, and then, with r²SCAN+rVV10, the best at each charge that the defect held. A relaxation stops, often at its first step in the second functional, once it is predicted to gain under 4 meV more in the first or 8 meV in the second, and that gain is counted. One that runs out of steps may have up to 50 meV left. The size correction (after Kumagai and Oba) uses a static permittivity of 18 to 24 by axis.", "Only the nearest neighbours are listed, so longer bonds may be left out.", "The remaining notes are on the crystal's structure and ground state.", "Without spin–orbit coupling, the gap in r²SCAN+rVV10 of a compound of Pb, Bi or Po can be far wider than the real one, as it is in PbTe and Bi₂Te₃.", "With spin–orbit coupling a gap in r²SCAN+rVV10 is usually too narrow, so it needn't be nearer the real one than the gap without."], "caution": "Some of these results are doubtful; see the notes after them.", "structure": {"cell": {"a": 8.25, "c": 22.95}, "sites": [["La", "6c", 0, 0, 0.1663], ["Mg", "18f", 0.0022, 0.3343, 0.6235], ["Bi", "18f", 0.0014, 0.3319, 0.42]], "relaxed_in": "r²SCAN+rVV10", "starting_structure": "a guess, made by putting other elements into another crystal's structure, and relaxing or resizing it with learned potentials"}, "values": {"host_band_gap_eV": 0.94, "stable_charges": [1, 0], "further_charges_may_be_stable": true, "transition_levels": [{"charges": "+1/0", "above_valence_band_eV": null, "below_conduction_band_eV": null}]}, "ground_state": {"method": "r²SCAN+rVV10", "program": "our DFT code", "energy_above_hull_meV_per_atom": 0, "magnetic_order": "none"}, "notes_on_the_results": {"notes": ["VASP then ran DD-RSH-CAM on four of the defect's structures and on the perfect cell, with the atoms held. Those are the states that were stable in r²SCAN or might become so, with any other spin that lay lowest in PBEsol but that neither of the two could hold, and the hybrid hasn't tested any other charge. The valence-band top is the perfect cell's highest level, moved by DD-RSH-CAM's own step from its k-point to the true top, and the gap of 0.9 eV is DD-RSH-CAM's by our DFT code. These values leave out spin–orbit coupling, which narrows the ground state's gap by 0.48 eV. The step from the perfect cell's highest filled level to the valence-band top is 0.24 eV, by two DD-RSH-CAM runs in our DFT code on r²SCAN+rVV10's structures: the perfect supercell at its one k-point, and the crystal's own cell on a k-mesh. Having only one k-point shifts that level, usually downwards through the exact exchange, and counting the step from it cancels that error. DD-RSH-CAM's share of exact exchange falls from 100% at short range to 8% at long range, which is the inverse of the crystal's electronic permittivity, and is half way between at 0.4 Å.", "As the Fermi level rises through the gap, the defect's charge goes from +1 to 0. (+1/0) isn't settled: at a charge of 0, the study in r²SCAN, with self-interaction taken out, traps its electron, and the hybrid binds it less than that study does, and by under 0.6 eV if at all, on a structure from that study. It isn't known whether the defect can turn negative.", "Counting from the valence-band top, the study from r²SCAN+rVV10's energies, in HSE06's gap of 1.0 eV, has (+1/0) at 0.70 eV; (0/−1) at 1.02 eV. That puts (+1/0) 0.34 eV and (0/−1) 0.03 eV below HSE06's conduction-band bottom.", "At a charge of +1, it has 4 Bi at 3.08 to 3.23 Å and 3 Mg at 3.56 to 3.74 Å, where Mg had 4 Bi at 2.91 to 2.98 Å and 3 Mg at 3.38 to 3.41 Å, and lies 0.4 Å off the site.", "Where a closed shell's last filled and first empty orbitals lay close in energy and were at least partly localised, our DFT code relaxed it in r²SCAN+rVV10 both without spin and as a triplet. For the charge of −1, where they lay 0.22 eV apart, the triplet was then relaxed in VASP too, and there it lies 0.14 eV lower than the closed shell, and so takes its place. So the spin at −1 is unsure in r²SCAN+rVV10. Our DFT code then ran DD-RSH-CAM on both spins, each held at its own structure in r²SCAN+rVV10. In DD-RSH-CAM the triplet at −1 is 0.04 eV lower than the closed shell, but the closed shell is kept, since the other's wide orbital gains too much by exchange with itself in so small a cell. That is too near for DD-RSH-CAM to settle the spin. No state with opposed spins and no net moment was sought.", "Where La has a partly filled d or f shell, its levels are less sure, since its structures and spins come from semilocal functionals, and a hybrid too can misplace such a shell. Much of the conduction-band bottom lies on La, whose 4f levels r²SCAN+rVV10 misplaces, so the defect's levels are less sure than usual.", "These further numbers aren't settled. A state at a charge of 0 isn't counted, since a carrier is bound less than in r²SCAN with its self-interaction taken out. If it is counted, then by DD-RSH-CAM's own states, at +1, 0 and −1, (+1/0) lies 0.29 eV below the conduction-band bottom."]}, "run_times": {"this_property": ["Our DFT code, r²SCAN DFPT permittivity and Born charges with their ground state (14 atoms, 4×4×4 k-mesh, 6×6×6 k-mesh for the density and further k-points of its own for the field's response): 2.8 min on 16 vCPUs (AMD EPYC).", "Our DFT code, RPA@r²SCAN dielectric matrix at one q-point with its ground state (14 atoms, 1 k-point, 1,881 empty bands, 150 eV screening cutoff): 20 s on 16 vCPUs (AMD EPYC).", "Our DFT code, DD-RSH-CAM single point (14 atoms, 50 k-points): 1.9 min on 16 vCPUs (AMD EPYC).", "Our DFT code, DD-RSH-CAM's screened stand-in single point with band energies (14 atoms, 50 k-points, bands at 2 k-points): 5.2 min on 16 vCPUs (AMD EPYC).", "Our DFT code, r²SCAN single point, 2 runs (14 atoms): 7 s (25 k-points) and 18 s (98 k-points) on 4 vCPUs (AMD EPYC).", "Our DFT code, r²SCAN single point with band energies, 2 runs (14 atoms, 25 k-points): 8 s (bands at 32 k-points) and 15 s (bands at 44 k-points) on 16 vCPUs (AMD EPYC).", "Our DFT code, r²SCAN single point with band energies (14 atoms, 25 k-points, bands at 15 k-points): 11 s on 4 vCPUs (AMD EPYC).", "Our DFT code, HSE06 single point with band energies (14 atoms, 50 k-points, bands at 1 k-point): 2.5 min on 16 vCPUs (AMD EPYC).", "Our DFT code, r²SCAN single point with band energies (14 atoms, 50 k-points, bands at 4 k-points): 26 s on 4 vCPUs (Intel Xeon).", "Our DFT code, r²SCAN DFPT Γ-point phonons, permittivity and Born charges with their ground state (14 atoms, 4×4×4 k-mesh, 6×6×6 k-mesh for the density and further k-points of its own for the field's response): 3.4 min on 16 vCPUs (AMD EPYC).", "pydefect, finite-size charge corrections, 20 runs: 2 to 3 s each on 4 vCPUs, summing to 46 s.", "Our DFT code, r²SCAN+rVV10 relaxation of a supercell's atoms, to compare its spins, 2 runs (56 atoms, 1 k-point): 77 s (2 steps) and 3.8 min (spin-polarised, 3 steps) on 4 vCPUs (Intel Xeon).", "Our DFT code, DD-RSH-CAM single point of a supercell, to compare its spins, 2 runs (56 atoms, 1 k-point): 3.2 min and 4.2 min (spin-polarised) on 4 vCPUs (Intel Xeon).", "Our DFT code, DD-RSH-CAM single point of the perfect supercell for the step to the valence-band top (56 atoms, 1 k-point): 71 s on 16 vCPUs (Intel Xeon).", "Our DFT code, DD-RSH-CAM single point with band edges for the step to the valence-band top (14 atoms, 64 k-points): 78 s on 16 vCPUs (Intel Xeon).", "Its runs, timed or not, include those on the perfect crystal, and the semilocal search for the defect's structures."]}}